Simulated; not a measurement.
{"formula": "Sr2RhTeO6", "space_group": "C2/m", "property": "magnetic ordering temperature, exchange couplings and magnons", "method": {"name": "r²SCAN fit to collinear orders' energies, with a classical Monte Carlo", "program": "The DFT code and UppASD 6.0.2", "known_error": "On insulators in our tests, it came within a quarter of the measured ordering temperature for 8 of 17, and was mostly too high."}, "notes": ["The couplings are from the energies of collinear orders, with the relaxed crystal held. 18 runs were made, in cells of up to 40 atoms. The k-meshes have 40 to 80 points.", "The Curie–Weiss temperature is much rougher than an ordering temperature, and can have the wrong sign where couplings compete.", "A coupling's neighbours are the number of such pairs that an atom of its first site has, on average.", "With the same couplings, quantum spins S would have mean-field and Curie–Weiss temperatures (S + 1)/S times as large as these classical ones.", "The values leave out spin–orbit coupling.", "The remaining notes are on the crystal's structure and ground state.", "The magnetic orders were compared without spin–orbit coupling, which is strong on Rh, and can change which is lowest.", "r²SCAN can choose the wrong magnetic order, or give one to a crystal that really has none."], "caution": "Some of these results are doubtful; see the notes after them.", "structure": {"cell": {"a": 10.849, "b": 5.404, "c": 4.955, "beta": 108.2}, "sites": [["Sr", "4i", 0.2284, 0, 0.7164], ["Rh", "2a", 0, 0, 0], ["Te", "2d", 0, 0.5, 0.5], ["O", "4i", 0.3293, 0, 0.2347], ["O", "8j", 0.0722, 0.25, 0.3024]], "relaxed_in": "r²SCAN", "starting_structure": "a calculated one from the Alexandria database"}, "values": {"neel_temperature_K": null, "mean_field_temperature_K": 50, "curie_weiss_temperature_K": -50, "model_keeps_the_order": true, "magnon_bandwidth_meV": 26, "fastest_magnon_speed_km_per_s": 21, "mean_spins_with_what_they_induce_μB": {"Rh": 1.0}, "chief_couplings": [{"pair": "Rh–Rh", "distance_Å": 4.95, "neighbours": 2, "spins": "opposed", "J_meV": -0.05}, {"pair": "Rh–Rh", "distance_Å": 5.4, "neighbours": 2, "spins": "opposed", "J_meV": -6.48}, {"pair": "Rh–Rh", "distance_Å": 6.06, "neighbours": 4, "spins": "half opposed", "J_meV": 0.05}, {"pair": "Rh–Rh", "distance_Å": 6.67, "neighbours": 4, "spins": "half opposed", "J_meV": -0.03}]}, "ground_state": {"method": "r²SCAN", "program": "dft", "energy_above_hull_meV_per_atom": 87, "magnetic_order": "antiferromagnetic"}, "notes_on_the_results": {"notes": ["They are fitted to E = −Σ J e·e over pairs of unit vectors, so a positive J favours parallel spins. There are 6 couplings, out to 8.8 Å, which take in those of longer bonds. Of the couplings, 2 are too small to tell from none, and taken as none. The fit misses the energies by 0.04 meV per spin, where those energies span 13 meV per spin.", "All of one atom's couplings add up to: Rh +13.0 meV. In such a sum each counts as positive where it favours this order. In the model, parallel spins lie 13 meV per spin above this order, with the structure held.", "In the model this order is stable against every small turn, so no spiral, canting or other order lies lower.", "In a classical Monte Carlo (UppASD) it orders at 4.6 K, against 50 K in mean field. Its couplings of over a twentieth of the strongest join the spins only into chains. The Monte Carlo's figure then rests on what little holds the order together, and on the shape of the sample that was simulated, so it isn't given as a value. Whether and where the real crystal orders would also depend on quantum fluctuations and on the anisotropy, which is left out.", "The magnons are from linear spin-wave theory without anisotropy. The long waves' speed in the slowest direction couldn't be settled.", "The remaining notes are on the crystal's structure and ground state.", "Without a U, the gap in r²SCAN of a compound with moments on an open d shell can be several times too narrow."]}, "run_times": {"this_property": ["r²SCAN single point, 18 runs (spin-polarised): from 6 s (20 atoms, 72 k-points) to 57 s (40 atoms, 40 k-points) on 16 vCPUs, summing to 5.5 min.", "UppASD, classical Heisenberg Monte Carlo temperature scan with the model's ground state and spin waves (2 spins and 12 couplings per cell, supercells of some thousands of spins): 45 s on 16 vCPUs (AMD EPYC).", "Together these used 1.7 vCPU-hours."]}}